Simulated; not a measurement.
{"formula": "CaB3O4(OH)3", "space_group": "P2_1/c", "property": "dielectric response", "method": {"name": "r²SCAN perturbation theory, at 0 K", "program": "dft"}, "notes": ["Harmonic stretches of bonds to H lie several per cent above the real ones.", "Any group that turns in the real crystal, and would add to the static permittivity, is held here in one orientation.", "The indices and the reflectance, at normal incidence, hold well below the gap and above the vibrations, and the polarisability is by Clausius and Mossotti's relation. A single permittivity is a mean over directions, and the single index and the reflectance follow from the mean electronic permittivity. The principal indices are listed lowest first, and the birefringence is their spread.", "Tensors have x along a and y in the plane of a and b, and a Born tensor is that of the atom at its site's listed position, with a row for each direction of the field. An element's sites are numbered in the structure's order.", "The listed frequencies are harmonic, at Γ and transverse, with each degenerate set given once. Stability away from Γ wasn't calculated.", "The remaining notes are on the crystal's structure and ground state.", "The gap in r²SCAN is typically 20 to 30% too narrow, by our tests."], "values": {"static_permittivity": 6.07, "electronic_permittivity": 2.62, "ionic_permittivity": 3.45, "refractive_index": 1.62, "principal_refractive_indices": [1.59, 1.622, 1.642], "birefringence": 0.052, "reflectance_below_the_gap": 0.056, "electronic_polarisability_Å3_per_formula_unit": 10.1, "static_permittivity_tensor": [[5.75, 0, -0.13], [0, 6.67, 0], [-0.13, 0, 5.78]], "electronic_permittivity_tensor": [[2.64, 0, -0.08], [0, 2.63, 0], [-0.08, 0, 2.58]], "born_charges_e": [{"site": "Ca", "mean": 2.4, "tensor": [[2.5, -0.12, -0.1], [-0.06, 2.3, 0.05], [-0.13, 0.08, 2.38]]}, {"site": "H1", "mean": 0.71, "tensor": [[0.52, -0.33, 0.15], [-0.34, 1.14, -0.33], [0.16, -0.38, 0.48]]}, {"site": "H2", "mean": 0.46, "tensor": [[0.42, -0.1, 0.15], [-0.1, 0.42, -0.09], [0.14, -0.1, 0.55]]}, {"site": "H3", "mean": 0.7, "tensor": [[0.92, -0.01, -0.5], [0.06, 0.4, -0.04], [-0.56, 0.02, 0.77]]}, {"site": "B1", "mean": 2.27, "tensor": [[2.28, 0, -0.2], [-0.05, 2.26, 0.09], [-0.31, -0.04, 2.27]]}, {"site": "B2", "mean": 2.4, "tensor": [[2.21, 0.12, 0.04], [-0.06, 2.58, 0.02], [-0.01, -0.19, 2.4]]}, {"site": "B3", "mean": 2.08, "tensor": [[2.22, -0.53, -0.7], [-0.77, 2.37, -0.53], [-0.52, -0.59, 1.66]]}, {"site": "O1", "mean": -1.54, "tensor": [[-1.5, -0.21, -0.01], [-0.24, -1.74, 0.08], [0.05, 0.13, -1.4]]}, {"site": "O2", "mean": -1.67, "tensor": [[-1.56, 0.21, 0.25], [0.17, -1.7, -0.42], [0.27, -0.41, -1.73]]}, {"site": "O3", "mean": -1.36, "tensor": [[-1.13, 0.03, 0.09], [0.03, -1.35, 0.23], [0.12, 0.29, -1.61]]}, {"site": "O4", "mean": -1.56, "tensor": [[-1.28, -0.01, -0.02], [-0.07, -1.46, -0.02], [0.02, 0.01, -1.95]]}, {"site": "O5", "mean": -1.7, "tensor": [[-1.78, -0.63, 0.19], [-0.73, -2.19, -0.25], [0.17, -0.21, -1.13]]}, {"site": "O6", "mean": -1.52, "tensor": [[-2.13, -0.29, 0.56], [-0.28, -1.14, -0.13], [0.55, -0.12, -1.3]]}, {"site": "O7", "mean": -1.67, "tensor": [[-1.7, -0.35, 0.1], [-0.46, -1.9, -0.49], [0.05, -0.48, -1.4]]}], "infrared_active_frequencies_cm-1": [109, 123, 134, 146, 158, 165, 171, 197, 200, 206, 226, 226, 242, 242, 266, 266, 296, 307, 336, 368, 374, 377, 387, 387, 414, 425, 450, 480, 502, 515, 531, 541, 568, 571, 584, 585, 602, 611, 638, 691, 694, 699, 719, 757, 760, 774, 799, 845, 861, 870, 877, 890, 908, 928, 957, 959, 965, 996, 1000, 1024, 1033, 1050, 1055, 1093, 1111, 1137, 1161, 1251, 1257, 1309, 1325, 1356, 1386, 1415, 1421, 3105, 3116, 3261, 3269, 3699, 3701], "permittivity_that_each_adds": [0.01, 0.27, 0.27, 0.13, 0.0, 0.11, 0.12, 0.0, 0.08, 0.0, 0.08, 0.08, 0.41, 0.07, 0.18, 0.08, 0.05, 0.11, 0.01, 0.04, 0.01, 0.03, 0.0, 0.01, 0.0, 0.01, 0.02, 0.0, 0.0, 0.0, 0.02, 0.02, 0.0, 0.01, 0.0, 0.06, 0.0, 0.0, 0.0, 0.01, 0.01, 0.04, 0.0, 0.01, 0.01, 0.02, 0.0, 0.01, 0.0, 0.06, 0.25, 0.05, 0.01, 0.0, 0.13, 0.04, 0.06, 0.01, 0.02, 0.08, 0.02, 0.0, 0.01, 0.02, 0.0, 0.01, 0.01, 0.01, 0.05, 0.04, 0.04, 0.0, 0.02, 0.04, 0.0, 0.02, 0.01, 0.02, 0.0, 0.0, 0.0], "other_optical_frequencies_cm-1": [97, 112, 118, 135, 141, 153, 164, 172, 181, 193, 196, 199, 201, 223, 225, 235, 250, 251, 269, 270, 331, 348, 355, 368, 384, 390, 401, 402, 422, 434, 483, 506, 521, 531, 533, 557, 568, 573, 585, 602, 612, 641, 686, 695, 710, 730, 737, 755, 777, 791, 833, 835, 875, 881, 900, 908, 914, 940, 967, 977, 995, 1022, 1023, 1030, 1041, 1054, 1071, 1112, 1131, 1157, 1261, 1289, 1306, 1344, 1361, 1410, 1410, 1439, 3112, 3115, 3229, 3232, 3699, 3699], "highest_polar_longitudinal_frequency_cm-1": 3709}, "structure": {"cell": {"a": 7.225, "b": 8.113, "c": 8.356, "beta": 98.13}, "sites": [["Ca", "4e", 0.0745, 0.2074, 0.3869], ["H", "4e", 0.1346, 0.6153, 0.4219], ["H", "4e", 0.3134, 0.5487, 0.116], ["H", "4e", 0.3525, 0.0474, 0.9335], ["B", "4e", 0.2208, 0.648, 0.8878], ["B", "4e", 0.3108, 0.039, 0.168], ["B", "4e", 0.4845, 0.1911, 0.7165], ["O", "4e", 0.0765, 0.7218, 0.3832], ["O", "4e", 0.1684, 0.5452, 0.7455], ["O", "4e", 0.2023, 0.5453, 0.0366], ["O", "4e", 0.2445, 0.0552, 0.994], ["O", "4e", 0.3389, 0.2075, 0.2406], ["O", "4e", 0.4028, 0.7234, 0.8965], ["O", "4e", 0.4906, 0.5499, 0.6927]], "relaxed_in": "r²SCAN", "starting_structure": "a measured one from the Crystallography Open Database"}, "ground_state": {"method": "r²SCAN", "program": "dft", "energy_above_hull_meV_per_atom": 0, "magnetic_order": "none"}, "notes_on_the_results": {"notes": ["Of the 3.45 that the ions add to the mean permittivity, 0.41 comes from the vibration at 242 cm⁻¹ (kinetic energy 59% Ca and 34% O). The lowest vibration that adds 0.1 or more is at 123 cm⁻¹ (67% O, 21% Ca and 11% B), and adds 0.27. The polar vibrations' mean frequency, weighted by what each adds and taken over inverse squares, is 225 cm⁻¹.", "The lowest optical vibration's kinetic energy is 76% O and 20% B, and the highest one's 94% H.", "The structure's symmetry forbids piezoelectricity."], "on_the_method": {"known_error": "In our tests against measurements, in r²SCAN, electronic permittivities of main-group and closed-shell compounds were typically 4% too high (65 crystals), and static ones under 20 were 4% off (85, mostly measured at room temperature), but no tested crystal was molecular or hydrogen-bonded."}}, "run_times": {"this_property": ["r²SCAN DFPT Γ-point phonons, permittivity and Born charges with their ground state (56 atoms, 24 k-points, further k-points of its own for the field's response): 5.2 min on 16 vCPUs (Intel Xeon)."]}}